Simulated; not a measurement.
{"formula": "Ag2PoSe3", "space_group": "C2/c", "property": "relaxed structure and formation energy", "method": {"name": "r²SCAN+rVV10", "program": "our DFT code", "known_error": "On compounds with a large volume per atom in our tests, it missed measured formation enthalpies by 0.06 eV per atom and volumes by 1.7% on average."}, "notes": ["The values with spin–orbit coupling rest on a further run, with no atom moved. All the others leave it out. In our tests on six compounds, our DFT code and VASP differed by 0.01 eV per atom on average in the coupling's effect on the formation energy.", "The hull is built from a list of measured and predicted phases of these elements, in the same method. Most of those were relaxed by a learned potential and then loosely by DFT, which in a few left the potential's cell as it was.", "In our tests the cohesive energies of 22 transition metals missed by 0.4 eV per atom on average, and a compound carries its elements' errors in proportion.", "Without spin–orbit coupling, which lowers free atoms of Tl, Pb, Bi and Po, the cohesive energy is too high.", "The density takes Po's mass number as 209.", "The states at the Fermi level are averaged over about 0.1 eV.", "A label such as Ag1 counts that element's sites, in the structure's order.", "Nearly all the compounds of Po from which the hull is built are copies of like elements' compounds, so a missing competing phase is likelier than usual.", "Polonium has no stable isotope, so this crystal is radioactive.", "r²SCAN+rVV10 puts Cu's and Ag's filled d levels too high, so such a compound's gap is typically 0.6 to 1.1 eV too narrow, and can close."], "values": {"formation_energy_eV_per_atom": -0.119, "energy_above_hull_meV_per_atom": 0, "cohesive_energy_eV_per_atom": 2.93, "band_gap_eV": 0.0, "states_at_fermi_level_per_eV_per_atom": 0.14, "unenhanced_sommerfeld_coefficient_mJ_per_K2_per_mol_of_atoms": 0.33, "density_g_per_cm3": 7.89, "volume_Å3_per_atom": 23.19, "magnetic_order": "none", "formation_energy_with_spin_orbit_eV_per_atom": -0.089, "band_gap_with_spin_orbit_eV": 0.0, "states_at_fermi_level_with_spin_orbit_per_eV_per_atom": 0.18, "dimensions_of_bonding": 3, "is_polar": false, "nearest_neighbours_Å": {"Ag–Se": 2.81, "Po–Se": 2.87}, "neighbours": {"Ag1": "6 Se (2 at 2.82 and 4 at 2.86 Å) [AgSe₆ octahedron, angles 87 to 94°]", "Ag2": "6 Se (2 at 2.81 and 4 at 2.85 Å) [AgSe₆ octahedron, angles 85 to 92°]", "Po": "6 Se (4 at 2.87 and 2 at 2.90 Å) [PoSe₆ octahedron]", "Se1": "4 Ag (2 at 2.81 and 2 at 2.86 Å) and 2 Po at 2.90 Å", "Se2": "4 Ag (1 at 2.82, 2 at 2.85 and 1 at 2.86 Å) and 2 Po at 2.87 Å"}, "shortest_distances_of_other_pairs_Å": {"Ag–Po": 3.9, "Ag–Ag": 3.96, "Po–Po": 3.99}, "lowest_mixture_of_other_formulas": [{"formula": "Ag3PoSe4", "space_group": "C2/m", "share_of_atoms": 0.444, "formation_energy_eV_per_atom": -0.101, "structure_is_by_analogy": true}, {"formula": "AgPo2Se4", "space_group": "P-1", "share_of_atoms": 0.389, "formation_energy_eV_per_atom": -0.079, "structure_is_by_analogy": true}, {"formula": "Ag2Se", "space_group": "P2_12_12_1", "share_of_atoms": 0.167, "formation_energy_eV_per_atom": -0.125, "structure_is_from": "the Materials Project"}], "energy_above_that_mixture_meV_per_atom": -23}, "structure": {"cell": {"a": 6.948, "b": 12.079, "c": 7.045, "beta": 109.69}, "sites": [["Ag", "4e", 0, 0.2457, 0.25], ["Ag", "4e", 0, 0.5883, 0.25], ["Po", "4e", 0, 0.9224, 0.25], ["Se", "4c", 0.25, 0.25, 0], ["Se", "8f", 0.239, 0.4151, 0.4908]], "relaxed_in": "r²SCAN+rVV10", "before_relaxation": {"source": "a guess, made by putting other elements into another crystal's structure, with its cell estimated from like compounds, by learned potentials and a fit to DFT's volumes", "space_group": "Cc", "cell": {"a": 7.189, "b": 12.153, "c": 8.266, "beta": 114.58}, "sites": [["Ag", "4a", 0, 0.0412, 0], ["Ag", "4a", 0.0818, 0.2989, 0.5524], ["Po", "4a", 0.0252, 0.3528, 0.0206], ["Se", "4a", 0.4156, 0.0319, 0.1348], ["Se", "4a", 0.4284, 0.3778, 0.1816], ["Se", "4a", 0.4906, 0.2993, 0.7396]]}}, "notes_on_the_results": {"notes": ["DFT reaches this structure both by itself and after a learned potential has taken the relaxation's first steps. No distortion of lower symmetry was looked for, except any that an order of spins or orbitals brings, so the crystal may be unstable against one.", "The crystal's relaxation began in space group Cc with 12 atoms in the primitive cell, and ended within 0.03 Å of the higher symmetry of space group C2/c.", "Through its 6 Se, each Ag shares edges with 7 Ag and 5 Po, and corners with 4 Ag (Ag–Se–Ag 176 to 180°) and 2 Po. Through its 6 Se, Po shares edges with 10 Ag and 2 Po, and corners with 4 Ag and 2 Po (Po–Se–Po 180°).", "The formation energy is relative to fcc Ag, simple cubic Po and trigonal Se.", "No other structure of this formula was found to lie lower.", "No lower state came from starting with parallel or opposed spins.", "It has no gap, as the valence and conduction bands overlap, by at least 0.28 eV.", "With spin–orbit coupling it has no gap, as the valence and conduction bands overlap by at least 0.11 eV. Without it there is none, as they overlap by at least 0.28 eV. The two overlaps come from different k-points, so a change in them needn't all be the coupling's."]}, "run_times": {"relaxation_and_ground_state": ["The learned potential PET-MAD, first guess at the structure, which DFT may not use (12 atoms): 12 s on 4 vCPUs (AMD EPYC).", "Our DFT code, r²SCAN+rVV10 single point, 2 runs (12 atoms, 32 k-points, spin-polarised): 2.7 to 2.8 min each on 4 vCPUs (Intel Xeon).", "Our DFT code, r²SCAN+rVV10 single point, 11 runs (light settings): from 16 s (12 atoms, 5×5×5 k-mesh) to 3.5 min (24 atoms, 90 k-points, spin-polarised) on 16 vCPUs (Intel Xeon), summing to 18 min.", "Our DFT code, r²SCAN+rVV10 relaxation, 5 runs (12 atoms): from 57 s (4×4×4 k-mesh, 3 steps) to 5.5 min (63 k-points, 16 steps) on 16 vCPUs, summing to 13 min.", "Our DFT code, r²SCAN+rVV10 single point with band energies, 3 runs (12 atoms, 180 k-points): from 68 s (bands at 80 k-points) to 2.3 min (bands at 222 k-points) on 16 vCPUs (Intel Xeon), summing to 4.7 min.", "Our DFT code, r²SCAN+rVV10 single point with density of states (12 atoms, 80 k-points, 640-point k-mesh for the density of states): 75 s on 16 vCPUs (Intel Xeon).", "Our DFT code, r²SCAN+rVV10+SOC single point with density of states (12 atoms, 80 k-points, 640-point k-mesh for the density of states): 8.8 min on 16 vCPUs (Intel Xeon).", "Our DFT code, r²SCAN+rVV10+SOC single point with band energies (12 atoms, 80 k-points, bands at 12 k-points): 2.1 min on 16 vCPUs (Intel Xeon).", "Together these used 13 vCPU-hours."]}}